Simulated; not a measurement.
{"formula": "SrMgHgF6", "space_group": "P-31c", "property": "effective masses", "method": {"name": "r²SCAN without spin–orbit coupling or phonons, as the bare bands' conductivity masses, averaged over each edge's carriers at 300 K", "program": "The DFT code and BoltzTraP2 26.3.1", "known_error": "We have no test on bands as narrow as its holes', whose masses depend strongly on the functional, and whose real carriers often hop as small polarons, while in our tests the electrons' masses of 12 semiconductors were 8% off HSE06's."}, "notes": ["A carrier's mass is the harmonic mean over directions.", "The distance to the next band is the least at one k-point, among the states within 0.1 eV of the edge.", "Spin–orbit coupling on its heavy atoms can change the masses markedly.", "The remaining notes are on the crystal's structure and ground state.", "The gap of a halide in r²SCAN is typically 25 to 35% too narrow, by our tests.", "With spin–orbit coupling a gap in r²SCAN is usually too narrow, so it needn't be nearer the real one than the gap without."], "caution": "Some of these results are doubtful; see the notes after them.", "structure": {"cell": {"a": 5.652, "c": 10.036}, "sites": [["Sr", "2b", 0, 0, 0], ["Mg", "2c", "1/3", "2/3", 0.25], ["Hg", "2d", "2/3", "1/3", 0.25], ["F", "12i", 0.0419, 0.3735, 0.1391]], "relaxed_in": "r²SCAN", "starting_structure": "a calculated one from the Alexandria database"}, "values": {"electron_mass_mₑ": 0.75, "electron_masses_by_direction_mₑ": {"in the ab plane": 0.71, "along c": 0.86}, "electron_density_of_states_mass_mₑ": 0.74, "effective_density_of_conduction_states_at_300_K_per_cm3": 1.6e+19, "conduction_bottom_at": "Γ", "distance_to_the_next_conduction_band_eV": 0.6, "hole_mass_mₑ": 19, "hole_masses_by_direction_mₑ": {"in the ab plane": 17, "along c": 28}, "hole_density_of_states_mass_mₑ": 19, "effective_density_of_valence_states_at_300_K_per_cm3": 2.1e+21, "valence_top_at": "Γ", "distance_to_the_next_valence_band_eV": 0.0}, "ground_state": {"method": "r²SCAN", "program": "dft", "energy_above_hull_meV_per_atom": 61, "magnetic_order": "none"}, "notes_on_the_results": {"notes": ["Two bands meet at the valence top, to within 5 meV.", "A check of the slopes at some points suggests that the interpolation makes the holes about 13% too heavy."]}, "run_times": {"this_property": ["r²SCAN single point with band energies (18 atoms, 48 k-points, bands at 35 k-points): 20 s on 4 vCPUs (Intel Xeon).", "r²SCAN single point with band energies, 4 runs (18 atoms, 48 k-points): from 15 s to 36 s (both of those: bands at 320 k-points) on 16 vCPUs (Intel Xeon), summing to 87 s.", "BoltzTraP2, band interpolation and Boltzmann transport (18 atoms, 6 bands, 175 irreducible k-points): 4 s on 4 vCPUs (AMD EPYC).", "Together these used 25 vCPU-minutes."]}}